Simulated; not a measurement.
{"formula": "Zr2Co2Si", "space_group": "C2/c", "property": "Bader charges", "method": {"name": "r²SCAN, with Bader's analysis of the density", "program": "our DFT code", "known_error": "In our tests on over 100 crystals, our DFT code's and VASP's mean charges of an element differed by 0.01 e in the median, and by about 0.3 e at most, in perchlorates, where our DFT code's match a calculation with all the electrons."}, "notes": ["A Bader charge is not an oxidation state: in a salt it's usually smaller, and in an alloy it also counts how the atoms share the space.", "Our own script averages the atoms' charges, and gives any maximum of the density on a bond between two like atoms of a non-metal or metalloid to those atoms.", "Electrons between the atoms, as in an electride, count as an atom's unless the density has a maximum there.", "The remaining notes are on the crystal's structure and ground state.", "r²SCAN puts the magnetic metals Cr, Fe and Co too low in energy beside many of their compounds, so one that has been made can seem unstable, most of all where that element is among its competing phases."], "structure": {"cell": {"a": 8.816, "b": 5.017, "c": 7.071, "beta": 103.36}, "sites": [["Zr", "8f", 0.1484, 0.1405, 0.1479], ["Co", "8f", 0.1333, 0.3642, 0.5046], ["Si", "4e", 0, 0.6387, 0.25]], "relaxed_in": "r²SCAN", "starting_structure": "a calculated one from the Alexandria database"}, "values": {"mean_charges_e": {"Zr": 1.46, "Co": -1.19, "Si": -0.54}, "mean_basin_volumes_Å3": {"Zr": 14.2, "Co": 15.7, "Si": 16.5}}, "ground_state": {"method": "r²SCAN", "program": "our DFT code", "energy_above_hull_meV_per_atom": 105, "magnetic_order": "none"}, "run_times": {"this_property": ["Our DFT code, r²SCAN single point with Bader charges (10 atoms, 576 k-points): 27 s on 16 vCPUs (Intel Xeon)."]}}